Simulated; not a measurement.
{"formula": "Li7TaO6", "space_group": "R3", "property": "orbital make-up of the electronic states", "method": {"name": "r²SCAN, with Löwdin's projections of the states", "program": "our DFT code", "known_error": "In our tests on 61 crystals, our DFT code and VASP agreed within 0.05 eV on a centre and 1 point on a share nine times in ten, but another choice of orbitals often changes a share by 10 to 60% of itself, and typically moves a centre by 0.1 eV, or by 0.3 for an early metal's d and 0.7 for a metal's p."}, "notes": ["Our DFT code projects the states on free atoms' orbitals, made orthogonal by Löwdin's method, and our own script averages over energy, so counts and shares are approximate.", "A shell's centre is the mean energy of the middle 80% of its filled states, over all its element's atoms, and its marks are the means around their 10% and 90% points. Its count includes its share of the bonds, so a formally empty shell has one too.", "What a shell has below the lowest energy that is counted, as in the 2s bands of N, O and F, is left out, so its count can be short.", "Energies are from the valence-band top, and states are counted down to −12 eV. A shell may have gaps between its marks, so its centre is a mean and needn't be a level. Weight in a distant band can pull a mark far out, and the centre too.", "The shares of the highest filled and the lowest empty state are means over any states that are degenerate with them. Those within 0.3 eV can differ, since a flatter band nearby can outweigh that state.", "The rest of the states lies in shells that aren't named, such as most elements' outer s, or in no orbital, as between the atoms. Most metals' empty p shells aren't projected on, so their neighbours' counts and shares take in part of that weight.", "These states are calculated without spin–orbit coupling, which would split Ta 5d.", "The remaining notes are on the crystal's structure and ground state.", "In a wide-gap oxide of Ti, V, Nb, Ta, Mo or W, the gap in r²SCAN is typically 0 to 15% below the measured edge of absorption, by our tests."], "values": {"filled_shells": {"Ta 5d": {"electrons_per_atom": 2.4, "centre_eV": -3.23, "lower_mark_eV": -3.7, "upper_mark_eV": -2.4}, "O 2p": {"electrons_per_atom": 5.2, "centre_eV": -1.65, "lower_mark_eV": -3.4, "upper_mark_eV": -0.3}}, "shares_within_0.3_eV_of_the_valence_band_top_percent": {"O 2p": 98, "the rest": 2}, "shares_within_0.3_eV_of_the_conduction_band_bottom_percent": {"Ta 5d": 67, "O 2p": 20, "the rest": 13}, "shares_of_the_highest_filled_state_percent": {"O 2p": 98, "the rest": 2}, "shares_of_the_lowest_empty_state_percent": {"Ta 5d": 68, "O 2p": 16, "the rest": 16}}, "structure": {"cell": {"a": 5.516, "c": 14.576}, "sites": [["Li", "3a", 0, 0, 0], ["Li", "9b", 0.0061, 0.3893, 0.4619], ["Li", "9b", 0.0161, 0.729, 0.5641], ["Ta", "3a", 0, 0, 0.3476], ["O", "9b", 0.0487, 0.6766, 0.095], ["O", "9b", 0.0556, 0.3538, 0.9322]], "relaxed_in": "r²SCAN", "starting_structure": "a calculated one from the Materials Project"}, "ground_state": {"method": "r²SCAN", "program": "our DFT code", "energy_above_hull_meV_per_atom": 35, "magnetic_order": "none"}, "run_times": {"this_property": ["Our DFT code, r²SCAN single point with density of states (14 atoms, 6×6×6 k-mesh, 12×12×12 k-mesh for the density of states): 16 s on 16 vCPUs (AMD EPYC)."]}}